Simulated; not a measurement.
{"formula": "Ba5SrO6", "space_group": "C2/m", "property": "Seebeck coefficient against doping and temperature", "of": {"carriers": "holes"}, "method": {"name": "Boltzmann equation at a constant relaxation time, on r²SCAN's bands with spin–orbit coupling", "program": "The DFT code and BoltzTraP2 26.3.1"}, "notes": ["BoltzTraP2 interpolated the bands from 463 k-points that symmetry leaves distinct, and misses further points near the edges by about 2 meV.", "Each mass is that of one parabolic band with as many holes and the same conductivity or Seebeck coefficient.", "The values without an axis are for grains of all orientations side by side. In so low a symmetry the axes are the conductivity's principal ones, which are found anew at each doping and temperature.", "While one sign of carrier conducts, the coefficient depends on how the relaxation time changes with energy, and not on its length. The second set of values has scattering in proportion to the density of states, which in doped crystals missed measurements by more, nearly always falling short, and sometimes had the wrong sign.", "Doping only moves the Fermi level in the static crystal's bands, which is crude at 10²¹ per cm³. Phonon drag and polarons are left out, and whether the crystal can be so doped or so heated isn't calculated.", "The remaining notes are on the crystal's structure and ground state.", "The gap in r²SCAN is typically 20 to 30% too narrow, by our tests."], "caution": "Some of these results are doubtful; see the notes after them.", "structure": {"cell": {"a": 6.717, "b": 11.636, "c": 6.706, "beta": 109.49}, "sites": [["Ba", "2a", 0, 0, 0], ["Ba", "4g", 0, 0.3355, 0], ["Ba", "4h", 0, 0.1672, 0.5], ["Sr", "2d", 0, 0.5, 0.5], ["O", "4i", 0.2611, 0, 0.7452], ["O", "8j", 0.2415, 0.3398, 0.7439]], "relaxed_in": "r²SCAN", "starting_structure": "a calculated one from the Alexandria database"}, "values": {"net_doping_per_cm3": [1e+18, 1e+19, 1e+20, 1e+21], "seebeck_coefficient_microvolt_per_K": {"300 K": [669, 472, 284, 129], "600 K": [777, 579, 382, 194], "900 K": [826, 628, 430, 236]}, "seebeck_coefficient_with_scattering_by_density_of_states_microvolt_per_K": {"300 K": [543, 346, 165, 55], "600 K": [681, 483, 288, 121], "900 K": [752, 553, 356, 171]}, "seebeck_coefficient_by_axis_microvolt_per_K": {"best conducting": {"300 K": [655, 458, 272, 122], "600 K": [767, 569, 372, 185], "900 K": [819, 621, 423, 230]}, "second": {"300 K": [706, 509, 317, 146], "600 K": [799, 601, 403, 210], "900 K": [838, 639, 441, 244]}, "third": {"300 K": [702, 505, 312, 136], "600 K": [795, 597, 400, 208], "900 K": [839, 641, 443, 247]}}, "conductivity_over_relaxation_time_1e18_per_ohm_m_s": {"300 K": [0.022, 0.22, 2.1, 18], "600 K": [0.016, 0.16, 1.6, 14], "900 K": [0.012, 0.12, 1.2, 11]}, "conductivity_over_relaxation_time_by_axis_1e18_per_ohm_m_s": {"best conducting": {"300 K": [0.047, 0.47, 4.5, 36], "600 K": [0.031, 0.31, 3.1, 27], "900 K": [0.023, 0.23, 2.3, 21]}, "second": {"300 K": [0.0093, 0.093, 0.95, 9.7], "600 K": [0.0086, 0.086, 0.86, 8.3], "900 K": [0.0071, 0.071, 0.71, 6.8]}, "third": {"300 K": [0.0088, 0.088, 0.9, 8.9], "600 K": [0.0077, 0.077, 0.77, 7.3], "900 K": [0.0064, 0.064, 0.64, 6.1]}}, "fermi_level_below_the_valence_band_top_eV": {"300 K": [-0.12, -0.06, 0.0, 0.09], "600 K": [-0.33, -0.21, -0.09, 0.04], "900 K": [-0.56, -0.38, -0.2, -0.01]}, "conductivity_mass_in_electron_masses": {"300 K": [1.3, 1.3, 1.3, 1.6], "600 K": [1.8, 1.8, 1.8, 2.0], "900 K": [2.3, 2.3, 2.3, 2.5]}, "seebeck_mass_in_electron_masses": {"300 K": [3.9, 3.9, 4.2, 4.9], "600 K": [4.5, 4.5, 4.5, 4.6], "900 K": [4.4, 4.4, 4.4, 4.3]}, "highest_power_factor_over_relaxation_time_1e10_W_per_m_K2_s": {"300 K": 30, "600 K": 53, "900 K": 63}, "doping_at_that_power_factor_per_cm3": {"300 K": 8e+20, "600 K": 1e+21, "900 K": 1e+21}, "seebeck_coefficient_at_that_power_factor_microvolt_per_K": {"300 K": 140, "600 K": 194, "900 K": 236}, "gap_of_these_bands_eV": 2.49}, "ground_state": {"method": "r²SCAN", "program": "dft", "energy_above_hull_meV_per_atom": 13, "magnetic_order": "none"}, "notes_on_the_results": {"notes": ["The bands have a gap of 2.49 eV, against a gap of 2.52 eV without spin–orbit coupling.", "Within 0.3 eV of their top, the valence bands have maxima at the zone-boundary point k = (0, 1, 0) (one valley), at the zone-boundary point k = (0.5, 0.5, −0.5) (2 valleys, 0.04 eV lower), at the zone-boundary point k = (0, 1, 0) (one valley, 0.14 eV lower), at the zone-boundary point k = (0.5, 0.5, −0.5) (2 valleys, 0.14 eV lower) and further off at other points. Here k is in the reciprocal axes of the conventional cell. Valleys with a barrier of under 15 meV between them count as one.", "The highest power factor is sought among the dopings of 10¹⁷ to 10²¹ per cm³ that give the coefficient the carriers' own sign, and leave the Fermi level within 0.5 eV of the gap. At 600 and 900 K it is still rising at one of those limits."], "on_the_method": {"known_error": "In our only tests with gaps over 1 eV in r²SCAN, on three oxides and TiCoSb, whose gaps reach 2.2 eV, it fell short of all 14 measured coefficients, typically by a third."}}, "run_times": {"this_property": ["r²SCAN+SOC single point with band energies, 3 runs (12 atoms, 36 k-points): from 20 s (bands at 55 k-points) to 81 s (bands at 274 k-points) on 16 vCPUs, summing to 2.9 min.", "BoltzTraP2, band interpolation and Boltzmann transport (12 atoms, 17 bands, 463 irreducible k-points): 10 s on 4 vCPUs (AMD EPYC).", "BoltzTraP2, band interpolation and search for valleys (12 atoms, 17 bands, 463 irreducible k-points): 5 s on 4 vCPUs (AMD EPYC).", "Together these used 47 vCPU-minutes."]}}